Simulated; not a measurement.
{"material": "amorphous Er₀.₆Sc₀.₄O₁.₅ on InAlAs₂", "family": "amorphous insulators on silicon, germanium and other cubic channels", "design": {"channel": "InAlAs2", "host": "Er", "guest": "Sc", "share": 0.4, "nitrogen": 0}, "what": "one periodic stack of partly crystallised Er₀.₆Sc₀.₄O₁.₅ and InAlAs₂(001), with two interfaces", "formula": "Al24Er34In24Sc22As40O96", "method": "A stack is periodic, with two abrupt interfaces on InAlAs₂(001), and has no native oxide, interlayer, hydrogen or fixed charge. Both of the channel's faces end in Al and In. The insulator has just enough extra anions to take the electrons of the faces' cut bonds. The channel is an unstrained, ordered cell of eight atoms, and not a random alloy. The insulator was melted and quenched between the faces by the learned potential PET-MAD, with every mass set to 25 u, under restraints that keep the channel whole, its back bonds free of anions, the anions apart and the film unpolarised. Then r²SCAN relaxed it for up to about eight steps at one k-point, with the channel's inner planes held, and lined up the two sides by the potentials at their atoms. The insulator's edges are medians over 6 cells of the glass alone, which PET-MAD quenched and r²SCAN relaxed. They are from PBE0 with 1/ε∞ of exact exchange, in one snapshot of PET-MAD's zero-point and 300 K vibrations. The channel's edges are HSE06's at r²SCAN's lattice, with the valence edge raised as spin–orbit coupling raises r²SCAN's. The code is our DFT code, but for the channel's lattice and spin–orbit shift and the glass's ε∞, which are VASP's.", "check_against_measurements": {"summary": "This method failed its check, against internal photoemission from one group on 12 channels and photoemission from seven groups on silicon. Between channels, a change in the insulator's conduction edge over the channel's valence edge was 0.68 eV off (root mean square), where 0.5 was allowed and predicting no change gives 0.70. A change of insulator was 0.69 eV off for electrons, against 0.64, and 0.87 for holes, against 0.92. Without silica, both were about twice as far off as predicting no change. Against internal photoemission, the conduction edges of insulators other than silica lay 0.5 eV too low on silicon, on average, and 0.5 eV too high on germanium. Barriers for holes were 0.7 eV too high on average, and Al₂O₃'s and HfO₂'s on silicon 0.9 to 2.3 eV too high. Nine of the alloy channels weren't compared, SiGe among them. The channel's gap, which the barrier for electrons subtracts, is unchecked, as are the density, the permittivity and the bonds.", "properties": {}}, "known_limit": "Where our DFT code holds a lanthanide's 4f shell in the core, it uses pslibrary's PAW files with an added f projector. That projector was set by agreement with VASP, so a repeat in VASP isn't wholly independent.", "caveats": ["The potential feels no long-range field, and it sets where the ions near the interface end up, and so the interface's dipole. Melting eight pairs again in r²SCAN moved their mean barriers by up to 0.7 eV, and the standard errors leave that out.", "A stack has a gap if r²SCAN gives it over 0.3 eV at its one k-point. The others are averaged in, and the mean is unsound if they are the majority.", "The learned potential treated Er as Y. DFT has Er with its 4f shell in the core, so the edges leave out any 4f levels.", "By our own rule, a cell is partly crystallised if its cations' strongest Bragg peak is over half a perfect crystal's. Glassy ones have 0.15 to 0.4 of it, and some lie between.", "The hybrid's gaps of these glasses can miss those of real films by about 2 eV either way. Silica's is 9.9 eV against a measured 8.9 (Afanas'ev and Stesmans, 2000)."], "this_stack": {"electron_barrier_ev": 1.556, "hole_barrier_ev": 2.851, "r2scan_gap_at_one_k_point_ev": 1.878}, "mean_of_all_stacks": {"electron_barrier_ev": 1.791, "hole_barrier_ev": 2.616, "percent_with_a_gap": 100.0}, "partly_crystallised": true, "strongest_bragg_peak_of_the_cations": 0.595, "mean_atom_of_the_channel_faces": {"bonds_to_insulator_anions": 2.25, "bonds_to_insulator_cations": 0.125, "bonds_along_the_face": 0.0, "share_with_under_four_bonds": 0.062}, "largest_force_left_ev_angstrom": 0.113, "quench_ps": 14.1, "structure_from_learned_potential": {"lattice_angstrom": [[11.771, 0.0, 0.0], [0.0, 11.771, 0.0], [0.0, 0.0, 31.667]], "sites_fractional": [["Al", 0.0448, 0.9377, 0.4914], ["In", 0.2793, 0.281, 0.4722], ["Al", 0.9805, 0.474, 0.4768], ["In", 0.2595, 0.7477, 0.4584], ["Al", 0.5316, 0.0631, 0.4796], ["In", 0.7761, 0.2659, 0.4601], ["Al", 0.5029, 0.4785, 0.4665], ["In", 0.7803, 0.7679, 0.4588], ["As", 0.1163, 0.3764, 0.4221], ["As", 0.3962, 0.1362, 0.4236], ["As", 0.1225, 0.8856, 0.4203], ["As", 0.3908, 0.6097, 0.4174], ["As", 0.6226, 0.3758, 0.4154], ["As", 0.9047, 0.1184, 0.4217], ["As", 0.6033, 0.8824, 0.4308], ["As", 0.9035, 0.6264, 0.4171], ["Al", 0.0034, 0.2494, 0.3735], ["In", 0.261, 0.012, 0.3736], ["Al", 0.0051, 0.7563, 0.3713], ["In", 0.2448, 0.4947, 0.3713], ["Al", 0.5039, 0.253, 0.3719], ["In", 0.7541, 0.0087, 0.3752], ["Al", 0.5014, 0.7503, 0.374], ["In", 0.7572, 0.5085, 0.372], ["As", 0.1142, 0.125, 0.3252], ["As", 0.3858, 0.375, 0.3252], ["As", 0.1142, 0.625, 0.3252], ["As", 0.3858, 0.875, 0.3252], ["As", 0.6142, 0.125, 0.3252], ["As", 0.8858, 0.375, 0.3252], ["As", 0.6142, 0.625, 0.3252], ["As", 0.8858, 0.875, 0.3252], ["Al", 0.0, 0.0, 0.2788], ["In", 0.25, 0.25, 0.2788], ["Al", 0.0, 0.5, 0.2788], ["In", 0.25, 0.75, 0.2788], ["Al", 0.5, 0.0, 0.2788], ["In", 0.75, 0.25, 0.2788], ["Al", 0.5, 0.5, 0.2788], ["In", 0.75, 0.75, 0.2788], ["As", 0.1142, 0.375, 0.2323], ["As", 0.3858, 0.125, 0.2323], ["As", 0.1142, 0.875, 0.2323], ["As", 0.3858, 0.625, 0.2323], ["As", 0.6142, 0.375, 0.2323], ["As", 0.8858, 0.125, 0.2323], ["As", 0.6142, 0.875, 0.2323], ["As", 0.8858, 0.625, 0.2323], ["Al", 0.0, 0.25, 0.1859], ["In", 0.25, 0.0, 0.1859], ["Al", 0.0, 0.75, 0.1859], ["In", 0.25, 0.5, 0.1859], ["Al", 0.5, 0.25, 0.1859], ["In", 0.75, 0.0, 0.1859], ["Al", 0.5, 0.75, 0.1859], ["In", 0.75, 0.5, 0.1859], ["As", 0.1142, 0.125, 0.1394], ["As", 0.3858, 0.375, 0.1394], ["As", 0.1142, 0.625, 0.1394], ["As", 0.3858, 0.875, 0.1394], ["As", 0.6142, 0.125, 0.1394], ["As", 0.8858, 0.375, 0.1394], ["As", 0.6142, 0.625, 0.1394], ["As", 0.8858, 0.875, 0.1394], ["Al", 0.0036, 0.9964, 0.0928], ["In", 0.2451, 0.2535, 0.0928], ["Al", 0.9976, 0.5051, 0.0919], ["In", 0.2524, 0.7453, 0.0909], ["Al", 0.4987, 0.0012, 0.0936], ["In", 0.7479, 0.2526, 0.0911], ["Al", 0.4958, 0.503, 0.0917], ["In", 0.7482, 0.7524, 0.0931], ["As", 0.1145, 0.3828, 0.0447], ["As", 0.377, 0.1183, 0.0482], ["As", 0.1183, 0.8744, 0.044], ["As", 0.3742, 0.6098, 0.0421], ["As", 0.6091, 0.3806, 0.0426], ["As", 0.8855, 0.1188, 0.0476], ["As", 0.6086, 0.8765, 0.0461], ["As", 0.8824, 0.6309, 0.0443], ["Al", 0.0051, 0.2468, 0.0019], ["In", 0.2437, 0.0102, 0.9931], ["Al", 0.9813, 0.7688, 0.9961], ["In", 0.2659, 0.4494, 0.9869], ["Al", 0.4772, 0.2496, 0.0019], ["In", 0.7663, 0.9719, 0.0006], ["Al", 0.4936, 0.7444, 0.0008], ["In", 0.7175, 0.5414, 0.9987], ["O", 0.6774, 0.7738, 0.7632], ["O", 0.0635, 0.5626, 0.8837], ["Sc", 0.9746, 0.9759, 0.7096], ["O", 0.9894, 0.4751, 0.6475], ["Er", 0.2563, 0.818, 0.5699], ["Er", 0.494, 0.9965, 0.8252], ["Er", 0.2376, 0.5795, 0.6492], ["Sc", 0.0308, 0.2733, 0.6515], ["O", 0.1183, 0.8287, 0.5192], ["O", 0.5306, 0.3135, 0.8352], ["O", 0.0859, 0.3262, 0.7135], ["O", 0.9027, 0.3923, 0.8717], ["O", 0.8204, 0.9311, 0.6916], ["O", 0.1018, 0.5748, 0.7733], ["O", 0.6359, 0.8599, 0.6329], ["Er", 0.4911, 0.4809, 0.6929], ["O", 0.1026, 0.151, 0.9768], ["Er", 0.7523, 0.0806, 0.7699], ["O", 0.8391, 0.2919, 0.645], ["O", 0.6275, 0.8722, 0.9313], ["O", 0.1388, 0.3795, 0.8228], ["Er", 0.0171, 0.7542, 0.882], ["O", 0.9162, 0.9266, 0.7797], ["O", 0.6418, 0.3906, 0.5463], ["Er", 0.5568, 0.9969, 0.5878], ["O", 0.2017, 0.9895, 0.6013], ["O", 0.4118, 0.6234, 0.7783], ["O", 0.305, 0.2932, 0.8813], ["Sc", 0.0024, 0.0244, 0.8267], ["O", 0.0067, 0.5871, 0.513], ["O", 0.0516, 0.8876, 0.6565], ["O", 0.7962, 0.508, 0.7063], ["O", 0.4424, 0.8504, 0.5773], ["O", 0.282, 0.5589, 0.9356], ["Sc", 0.5314, 0.4815, 0.5905], ["O", 0.3982, 0.8287, 0.9708], ["Sc", 0.7391, 0.2298, 0.9564], ["Er", 0.4723, 0.0598, 0.7015], ["Sc", 0.7361, 0.4303, 0.7582], ["O", 0.7025, 0.2646, 0.774], ["O", 0.3231, 0.0778, 0.829], ["O", 0.1584, 0.9211, 0.9401], ["O", 0.9227, 0.7135, 0.7189], ["O", 0.942, 0.9443, 0.8791], ["Er", 0.8028, 0.1036, 0.6575], ["Sc", 0.24, 0.2353, 0.8245], ["Er", 0.5296, 0.7509, 0.5235], ["O", 0.1239, 0.1096, 0.8868], ["O", 0.0477, 0.6998, 0.9543], ["Er", 0.7483, 0.7521, 0.6981], ["O", 0.9095, 0.4106, 0.7714], ["Sc", 0.5338, 0.2568, 0.5373], ["O", 0.5573, 0.4358, 0.7556], ["Er", 0.9954, 0.5102, 0.7169], ["O", 0.4536, 0.2741, 0.6962], ["Sc", 0.2362, 0.9652, 0.8795], ["O", 0.2088, 0.7651, 0.8826], ["Er", 0.2911, 0.1686, 0.5925], ["O", 0.6778, 0.2916, 0.9055], ["O", 0.8964, 0.3074, 0.9706], ["O", 0.0027, 0.0995, 0.6544], ["Er", 0.663, 0.6894, 0.9108], ["Er", 0.992, 0.2459, 0.7663], ["Er", 0.9531, 0.46, 0.9298], ["O", 0.7156, 0.4836, 0.818], ["Er", 0.236, 0.9226, 0.6719], ["O", 0.6321, 0.1296, 0.677], ["O", 0.5422, 0.0945, 0.7668], ["O", 0.8361, 0.4752, 0.577], ["O", 0.3349, 0.0753, 0.9345], ["Er", 0.7481, 0.7743, 0.5883], ["O", 0.8325, 0.4374, 0.4817], ["Sc", 0.5172, 0.27, 0.7719], ["Sc", 0.2376, 0.9975, 0.777], ["Er", 0.9975, 0.7139, 0.6454], ["O", 0.8038, 0.0761, 0.9432], ["O", 0.4657, 0.0882, 0.5296], ["O", 0.5304, 0.6562, 0.8644], ["O", 0.2878, 0.7628, 0.6365], ["O", 0.5749, 0.183, 0.9691], ["Sc", 0.7972, 0.8099, 0.8074], ["O", 0.3036, 0.4608, 0.7047], ["O", 0.1227, 0.6494, 0.6931], ["O", 0.8753, 0.1537, 0.8188], ["O", 0.0149, 0.2829, 0.5869], ["O", 0.9019, 0.8798, 0.9744], ["O", 0.3297, 0.3015, 0.7742], ["O", 0.4019, 0.891, 0.8789], ["Sc", 0.2757, 0.2768, 0.7045], ["Er", 0.2645, 0.487, 0.7769], ["Er", 0.5273, 0.5069, 0.8225], ["O", 0.4264, 0.8768, 0.6942], ["Sc", 0.0432, 0.2194, 0.53], ["O", 0.0482, 0.3783, 0.5118], ["O", 0.1374, 0.9101, 0.7337], ["O", 0.2106, 0.2598, 0.6446], ["Er", 0.4821, 0.7479, 0.6371], ["O", 0.5805, 0.5784, 0.4956], ["O", 0.9045, 0.8765, 0.4915], ["Sc", 0.2159, 0.464, 0.8855], ["O", 0.4452, 0.3126, 0.5881], ["O", 0.1414, 0.916, 0.8247], ["Sc", 0.4753, 0.954, 0.9293], ["O", 0.1201, 0.1292, 0.7911], ["O", 0.3866, 0.8689, 0.7912], ["O", 0.1191, 0.63, 0.5963], ["O", 0.8132, 0.6615, 0.6392], ["O", 0.6532, 0.1446, 0.4911], ["Er", 0.0244, 0.4763, 0.572], ["O", 0.0197, 0.0418, 0.5299], ["O", 0.7807, 0.7824, 0.8707], ["O", 0.7896, 0.6937, 0.5232], ["O", 0.3258, 0.5292, 0.8433], ["O", 0.5935, 0.6576, 0.9766], ["O", 0.6941, 0.9593, 0.8208], ["Er", 0.9832, 0.5077, 0.8249], ["O", 0.6393, 0.1793, 0.5868], ["Er", 0.4918, 0.2381, 0.9012], ["O", 0.347, 0.7442, 0.5138], ["O", 0.9494, 0.7054, 0.819], ["O", 0.6158, 0.4173, 0.6402], ["O", 0.6645, 0.9033, 0.5405], ["Er", 0.7963, 0.2869, 0.5764], ["O", 0.8945, 0.1288, 0.7269], ["Sc", 0.9701, 0.7409, 0.5301], ["O", 0.4347, 0.0963, 0.6305], ["O", 0.5611, 0.6623, 0.6934], ["O", 0.7904, 0.5594, 0.9387], ["Er", 0.8113, 0.0307, 0.5238], ["Er", 0.2349, 0.7341, 0.9493], ["Er", 0.4923, 0.7642, 0.7468], ["O", 0.8454, 0.0461, 0.5917], ["O", 0.4322, 0.3684, 0.4944], ["O", 0.8619, 0.2125, 0.5194], ["Er", 0.0, 0.0246, 0.9371], ["O", 0.2898, 0.0851, 0.7172], ["O", 0.1361, 0.3707, 0.9367], ["Sc", 0.014, 0.9864, 0.6035], ["Sc", 0.8062, 0.4774, 0.645], ["Er", 0.0556, 0.756, 0.7624], ["O", 0.4196, 0.5566, 0.6305], ["Sc", 0.5467, 0.2431, 0.6389], ["Er", 0.7581, 0.3109, 0.8443], ["O", 0.5921, 0.6492, 0.5795], ["O", 0.557, 0.0673, 0.8866], ["Sc", 0.2131, 0.2155, 0.9271], ["O", 0.9383, 0.8171, 0.5857], ["Sc", 0.7375, 0.5253, 0.5227], ["Er", 0.3637, 0.7227, 0.8435], ["O", 0.3745, 0.3119, 0.9687], ["O", 0.2196, 0.2123, 0.5294], ["Er", 0.7396, 0.9633, 0.8887]]}, "structure_after_r2scan": {"lattice_angstrom": [[11.771, 0.0, 0.0], [0.0, 11.771, 0.0], [0.0, 0.0, 31.667]], "sites_fractional": [["Al", 0.0351, 0.9327, 0.4938], ["In", 0.2722, 0.2745, 0.4728], ["Al", 0.9721, 0.4714, 0.4776], ["In", 0.2592, 0.7447, 0.4581], ["Al", 0.5254, 0.0539, 0.48], ["In", 0.7697, 0.257, 0.461], ["Al", 0.495, 0.476, 0.4674], ["In", 0.7733, 0.7633, 0.46], ["As", 0.113, 0.3738, 0.4229], ["As", 0.3929, 0.1328, 0.4241], ["As", 0.1181, 0.8811, 0.4223], ["As", 0.3882, 0.6073, 0.4171], ["As", 0.6183, 0.3719, 0.4173], ["As", 0.9049, 0.1183, 0.4217], ["As", 0.6005, 0.8787, 0.4301], ["As", 0.8993, 0.624, 0.418], ["Al", 0.0017, 0.2486, 0.3734], ["In", 0.257, 0.0081, 0.3746], ["Al", 0.0023, 0.7531, 0.372], ["In", 0.2415, 0.4915, 0.3716], ["Al", 0.5011, 0.2507, 0.3725], ["In", 0.7533, 0.0069, 0.3762], ["Al", 0.4996, 0.7484, 0.3742], ["In", 0.7533, 0.5041, 0.373], ["As", 0.1142, 0.125, 0.3252], ["As", 0.3858, 0.375, 0.3252], ["As", 0.1142, 0.625, 0.3252], ["As", 0.3858, 0.875, 0.3252], ["As", 0.6142, 0.125, 0.3252], ["As", 0.8858, 0.375, 0.3252], ["As", 0.6142, 0.625, 0.3252], ["As", 0.8858, 0.875, 0.3252], ["Al", 0.0, 0.0, 0.2788], ["In", 0.25, 0.25, 0.2788], ["Al", 0.0, 0.5, 0.2788], ["In", 0.25, 0.75, 0.2788], ["Al", 0.5, 0.0, 0.2788], ["In", 0.75, 0.25, 0.2788], ["Al", 0.5, 0.5, 0.2788], ["In", 0.75, 0.75, 0.2788], ["As", 0.1142, 0.375, 0.2323], ["As", 0.3858, 0.125, 0.2323], ["As", 0.1142, 0.875, 0.2323], ["As", 0.3858, 0.625, 0.2323], ["As", 0.6142, 0.375, 0.2323], ["As", 0.8858, 0.125, 0.2323], ["As", 0.6142, 0.875, 0.2323], ["As", 0.8858, 0.625, 0.2323], ["Al", 0.0, 0.25, 0.1859], ["In", 0.25, 0.0, 0.1859], ["Al", 0.0, 0.75, 0.1859], ["In", 0.25, 0.5, 0.1859], ["Al", 0.5, 0.25, 0.1859], ["In", 0.75, 0.0, 0.1859], ["Al", 0.5, 0.75, 0.1859], ["In", 0.75, 0.5, 0.1859], ["As", 0.1142, 0.125, 0.1394], ["As", 0.3858, 0.375, 0.1394], ["As", 0.1142, 0.625, 0.1394], ["As", 0.3858, 0.875, 0.1394], ["As", 0.6142, 0.125, 0.1394], ["As", 0.8858, 0.375, 0.1394], ["As", 0.6142, 0.625, 0.1394], ["As", 0.8858, 0.875, 0.1394], ["Al", 0.0036, 0.9964, 0.0919], ["In", 0.2467, 0.2513, 0.0916], ["Al", 0.9981, 0.5035, 0.091], ["In", 0.2528, 0.7448, 0.0906], ["Al", 0.4998, 0.9997, 0.0923], ["In", 0.7457, 0.2543, 0.0909], ["Al", 0.4968, 0.5019, 0.0909], ["In", 0.7488, 0.7515, 0.0921], ["As", 0.1107, 0.3775, 0.0431], ["As", 0.3789, 0.1166, 0.0458], ["As", 0.1188, 0.8725, 0.0428], ["As", 0.3741, 0.6087, 0.0414], ["As", 0.6076, 0.3793, 0.0406], ["As", 0.8846, 0.1217, 0.0471], ["As", 0.6081, 0.8734, 0.0434], ["As", 0.8835, 0.6297, 0.0424], ["Al", 0.0022, 0.2421, 0.9986], ["In", 0.2457, 0.0044, 0.9909], ["Al", 0.9832, 0.767, 0.9938], ["In", 0.2609, 0.4504, 0.9864], ["Al", 0.4729, 0.2506, 0.9983], ["In", 0.7704, 0.9732, 0.0005], ["Al", 0.493, 0.7386, 0.9976], ["In", 0.7185, 0.5397, 0.9962], ["O", 0.6673, 0.765, 0.7608], ["O", 0.0567, 0.5569, 0.8807], ["Sc", 0.9481, 0.9421, 0.7146], ["O", 0.983, 0.4528, 0.6467], ["Er", 0.2532, 0.8239, 0.5706], ["Er", 0.491, 0.984, 0.8223], ["Er", 0.2238, 0.5809, 0.6492], ["Sc", 0.0298, 0.2644, 0.6481], ["O", 0.108, 0.8265, 0.5233], ["O", 0.5234, 0.3064, 0.8311], ["O", 0.0821, 0.3084, 0.7125], ["O", 0.9018, 0.3823, 0.8675], ["O", 0.7793, 0.9446, 0.7018], ["O", 0.0997, 0.5556, 0.7697], ["O", 0.6304, 0.8468, 0.6356], ["Er", 0.4763, 0.4775, 0.6926], ["O", 0.0991, 0.1447, 0.9742], ["Er", 0.7465, 0.0654, 0.7664], ["O", 0.8175, 0.2866, 0.6443], ["O", 0.6251, 0.8603, 0.9257], ["O", 0.1422, 0.3772, 0.8235], ["Er", 0.0199, 0.7453, 0.8766], ["O", 0.909, 0.9247, 0.7806], ["O", 0.6327, 0.3857, 0.5472], ["Er", 0.5558, 0.9923, 0.591], ["O", 0.1959, 0.9849, 0.6019], ["O", 0.4088, 0.6109, 0.7752], ["O", 0.306, 0.2852, 0.8796], ["Sc", 0.9993, 0.0191, 0.8274], ["O", 0.995, 0.5812, 0.5154], ["O", 0.0377, 0.8846, 0.6566], ["O", 0.8116, 0.4996, 0.7072], ["O", 0.437, 0.8488, 0.5801], ["O", 0.2753, 0.5561, 0.9342], ["Sc", 0.5179, 0.4764, 0.5912], ["O", 0.3955, 0.8211, 0.9675], ["Sc", 0.7385, 0.2233, 0.9505], ["Er", 0.4641, 0.0495, 0.6992], ["Sc", 0.7337, 0.4182, 0.7553], ["O", 0.6978, 0.251, 0.7699], ["O", 0.3232, 0.0688, 0.8264], ["O", 0.1595, 0.9168, 0.9369], ["O", 0.9115, 0.7618, 0.7147], ["O", 0.9387, 0.9354, 0.8785], ["Er", 0.7985, 0.1032, 0.6592], ["Sc", 0.2367, 0.226, 0.8237], ["Er", 0.5235, 0.7493, 0.5263], ["O", 0.1226, 0.1042, 0.8845], ["O", 0.047, 0.7037, 0.9501], ["Er", 0.7279, 0.7637, 0.6948], ["O", 0.908, 0.3904, 0.7713], ["Sc", 0.5251, 0.2497, 0.5374], ["O", 0.5546, 0.4263, 0.752], ["Er", 0.0008, 0.477, 0.7151], ["O", 0.4455, 0.2651, 0.6956], ["Sc", 0.2363, 0.9626, 0.8777], ["O", 0.2084, 0.7516, 0.8791], ["Er", 0.2863, 0.159, 0.5915], ["O", 0.6798, 0.2726, 0.8971], ["O", 0.8951, 0.3007, 0.9658], ["O", 0.9912, 0.0996, 0.648], ["Er", 0.6627, 0.6808, 0.9071], ["Er", 0.9848, 0.2257, 0.764], ["Er", 0.9491, 0.4506, 0.925], ["O", 0.711, 0.4705, 0.8142], ["Er", 0.2223, 0.92, 0.6719], ["O", 0.6204, 0.1167, 0.6712], ["O", 0.5359, 0.0814, 0.7636], ["O", 0.826, 0.4708, 0.578], ["O", 0.3362, 0.0681, 0.9317], ["Er", 0.7366, 0.7625, 0.589], ["O", 0.8249, 0.4316, 0.4825], ["Sc", 0.5143, 0.2593, 0.7688], ["Sc", 0.2309, 0.9858, 0.7763], ["Er", 0.982, 0.712, 0.6462], ["O", 0.8007, 0.0672, 0.9399], ["O", 0.4608, 0.0797, 0.5303], ["O", 0.532, 0.646, 0.8606], ["O", 0.2729, 0.7586, 0.6365], ["O", 0.5701, 0.1926, 0.963], ["Sc", 0.7926, 0.8008, 0.8042], ["O", 0.2908, 0.4563, 0.7039], ["O", 0.0969, 0.6368, 0.6936], ["O", 0.8713, 0.1454, 0.8155], ["O", 0.9987, 0.2799, 0.5854], ["O", 0.9059, 0.8821, 0.9745], ["O", 0.322, 0.2924, 0.7719], ["O", 0.3992, 0.8808, 0.8757], ["Sc", 0.2688, 0.2664, 0.7036], ["Er", 0.2631, 0.4747, 0.7771], ["Er", 0.5256, 0.4966, 0.8189], ["O", 0.4181, 0.8681, 0.6928], ["Sc", 0.0322, 0.2146, 0.5295], ["O", 0.0393, 0.3739, 0.5118], ["O", 0.1339, 0.891, 0.7339], ["O", 0.2057, 0.2498, 0.6423], ["Er", 0.4696, 0.7417, 0.6374], ["O", 0.5697, 0.5763, 0.4976], ["O", 0.894, 0.8734, 0.4935], ["Sc", 0.214, 0.4578, 0.8836], ["O", 0.4347, 0.3058, 0.5876], ["O", 0.1379, 0.9111, 0.8252], ["Sc", 0.4739, 0.9435, 0.9258], ["O", 0.1171, 0.1208, 0.7903], ["O", 0.3834, 0.8554, 0.7903], ["O", 0.1005, 0.6187, 0.5997], ["O", 0.8022, 0.6577, 0.6415], ["O", 0.6504, 0.1297, 0.4908], ["Er", 0.0115, 0.4687, 0.5726], ["O", 0.0055, 0.0357, 0.5327], ["O", 0.7801, 0.7734, 0.8672], ["O", 0.7781, 0.6882, 0.5243], ["O", 0.3271, 0.5227, 0.8413], ["O", 0.5932, 0.6531, 0.9726], ["O", 0.6897, 0.9499, 0.8186], ["Er", 0.9864, 0.495, 0.822], ["O", 0.6292, 0.1757, 0.5847], ["Er", 0.4944, 0.2253, 0.8956], ["O", 0.3431, 0.753, 0.5144], ["O", 0.9503, 0.6939, 0.8136], ["O", 0.6007, 0.4156, 0.6416], ["O", 0.6539, 0.8939, 0.543], ["Er", 0.7839, 0.2835, 0.5762], ["O", 0.8919, 0.1167, 0.7244], ["Sc", 0.9606, 0.7357, 0.532], ["O", 0.4263, 0.0888, 0.6293], ["O", 0.549, 0.6547, 0.692], ["O", 0.788, 0.5494, 0.9351], ["Er", 0.7992, 0.0232, 0.5268], ["Er", 0.2311, 0.7314, 0.9452], ["Er", 0.4849, 0.7544, 0.7453], ["O", 0.8259, 0.0325, 0.5941], ["O", 0.4237, 0.3647, 0.4945], ["O", 0.8501, 0.2039, 0.521], ["Er", 0.0009, 0.0162, 0.9351], ["O", 0.282, 0.0735, 0.7146], ["O", 0.1305, 0.3657, 0.9329], ["Sc", 0.001, 0.9814, 0.603], ["Sc", 0.7993, 0.469, 0.6462], ["Er", 0.053, 0.7331, 0.7562], ["O", 0.4037, 0.5531, 0.6303], ["Sc", 0.5378, 0.2377, 0.6384], ["Er", 0.7625, 0.3, 0.8386], ["O", 0.5794, 0.6458, 0.5812], ["O", 0.5538, 0.0563, 0.8826], ["Sc", 0.2144, 0.2133, 0.9267], ["O", 0.9221, 0.8078, 0.5873], ["Sc", 0.7286, 0.5191, 0.523], ["Er", 0.3652, 0.7126, 0.8416], ["O", 0.3612, 0.3077, 0.968], ["O", 0.2099, 0.2032, 0.5295], ["Er", 0.7381, 0.9529, 0.8858]]}, "definitions": "The barrier for holes is the channel's valence edge less the insulator's, and that for electrons is the insulator's conduction edge less the channel's. By our own rule, the glass's valence edge passes over one filled level for every 20 anions, which in oxides usually puts it 0.2 to 0.7 eV under the highest, and with nitrogen can put it further. Its conduction edge passes over up to as many empty levels that are spread over fewer than ten atoms.", "run_times": ["r²SCAN and HSE06 on the channel's crystal in our DFT code (8 atoms): 322 s on 16 vCPUs (Intel Xeon).", "melt, quench and vibrations of the glass with PET-MAD, 6 runs (100 atoms): 1,440 to 1,552 s each on 4 vCPUs (AMD EPYC).", "r²SCAN relaxation of the glass in our DFT code, 6 runs (100 atoms): 125 to 453 s each on 16 vCPUs (AMD EPYC, Intel Xeon).", "levels of the glass in our DFT code, once with HSE06 and twice with dielectric-dependent PBE0, 6 runs (100 atoms): 222 to 669 s each on 16 vCPUs (AMD EPYC, Intel Xeon).", "melt and quench of the insulator on the channel with PET-MAD, 10 runs (240 atoms): 545 to 1,238 s each on 16 vCPUs (AMD EPYC, Intel Xeon).", "r²SCAN relaxation of the stack in our DFT code, 10 runs (240 atoms): 310 to 1,256 s each on 16 vCPUs (Intel Xeon)."]}